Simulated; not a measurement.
{"formula": "Ta3NbTe8", "space_group": "R-3m", "property": "relaxed structure and formation energy", "method": {"name": "r²SCAN+rVV10", "program": "dft", "known_error": "On layered crystals in our tests, it missed measured formation enthalpies by 0.08 eV per atom and volumes by 1.9% on average. Its competing phases and elements may have used any of our builds. Put on one zero, their energies agreed within 0.13 meV per atom in nine of ten, but about one magnetic run in fifty ended in another state."}, "notes": ["A learned potential took the relaxation's first steps, and DFT finished it. No distortion of lower symmetry was looked for, except any that an order of spins or orbitals brings, so the crystal may be unstable against one.", "The values with spin–orbit coupling rest on a further run, with no atom moved and the spins started along c. All the others leave it out.", "The hull is built from a list of measured and predicted phases of these elements, in the same method. Most of those were relaxed by a learned potential and then loosely by DFT, which in a few left the potential's cell as it was.", "In our tests the cohesive energies of 22 transition metals missed by 0.4 eV per atom on average, and a compound carries its elements' errors in proportion.", "The states at the Fermi level are averaged over about 0.1 eV.", "A label such as Te1 counts that element's sites, in the structure's order.", "The formation energy is relative to bcc Ta, bcc Nb and trigonal Te.", "Our list of phases has no other structure of this formula, so none was compared."], "caution": "Some of these results are doubtful; see the notes after them.", "values": {"formation_energy_eV_per_atom": -0.419, "energy_above_hull_meV_per_atom": 40, "cohesive_energy_eV_per_atom": 4.74, "band_gap_eV": 0.0, "states_at_fermi_level_per_eV_per_atom": 0.64, "unenhanced_sommerfeld_coefficient_mJ_per_K2_per_mol_of_atoms": 1.5, "density_g_per_cm3": 8.31, "volume_Å3_per_atom": 27.58, "magnetic_order": "antiferromagnetic", "kind_of_order_is_decided_in_this_method": false, "net_moment_μB_per_formula_unit": 0.0, "formation_energy_with_spin_orbit_eV_per_atom": -0.413, "band_gap_with_spin_orbit_eV": 0.0, "states_at_fermi_level_with_spin_orbit_per_eV_per_atom": 0.62, "dimensions_of_bonding": 2, "is_polar": false, "nearest_neighbours_Å": {"Ta–Te": 2.79, "Nb–Te": 2.8}, "neighbours": {"Ta": "6 Te at 2.79 Å, 4 Ta at 3.68 Å and 2 Nb at 3.68 Å [TaTe₆ octahedron, angles 82 to 98°]", "Nb": "6 Te at 2.80 Å [NbTe₆ octahedron, angles 83 to 97°]", "Te1": "3 Ta at 2.79 Å", "Te2": "2 Ta at 2.79 Å and 1 Nb at 2.80 Å"}, "lowest_mixture_of_other_formulas": [{"formula": "TaTe2", "space_group": "C2/m", "share_of_atoms": 0.625, "formation_energy_eV_per_atom": -0.428, "structure_is_from": "the Materials Project"}, {"formula": "TaNb2Te6", "space_group": "Cm", "share_of_atoms": 0.375, "formation_energy_eV_per_atom": -0.511, "structure_is_by_analogy": true}], "energy_above_that_mixture_meV_per_atom": 40}, "structure": {"cell": {"a": 7.37, "c": 21.108}, "sites": [["Ta", "9d", 0.5, 0, 0.5], ["Nb", "3b", 0, 0, 0.5], ["Te", "6c", 0, 0, 0.2522], ["Te", "18h", 0.166, 0.834, 0.0809]], "relaxed_in": "r²SCAN+rVV10", "before_relaxation": {"source": "a calculated one from the Alexandria database", "space_group": "R-3m", "cell": {"a": 7.363, "c": 21.986}, "sites": [["Ta", "9d", 0.5, 0, 0.5], ["Nb", "3b", 0, 0, 0.5], ["Te", "6c", 0, 0, 0.2502], ["Te", "18h", 0.1661, 0.8339, 0.0829]]}}, "notes_on_the_results": {"notes": ["Through its 6 Te, Ta shares edges with 4 Ta and 2 Nb. Through its 6 Te, Nb shares edges with 6 Ta.", "The strongest bonds, judged by their lengths, form layers, and the shortest contact between those is Te–Te at 4.02 Å.", "The magnetic order is undecided, since the lowest states are too close to rank with confidence. Only some starts reach its moments, and DFT often gives such a metal moments that the real one lacks, so this one's may not be real."]}, "run_times": {"relaxation_and_ground_state": ["The learned potential PET-MAD, first guess at the structure, which DFT may not use (12 atoms): 19 s on 4 vCPUs (AMD EPYC).", "r²SCAN+rVV10 single point, 6 runs (12 atoms): from 11 s (128 k-points, light settings) to 40 s (100 k-points, spin-polarised, light settings) on 4 vCPUs (Intel Xeon), summing to 2.3 min.", "r²SCAN+rVV10 single point, 3 runs (24 atoms, spin-polarised, light settings): from 30 s (50 k-points) to 2.0 min (64 k-points) on 16 vCPUs (Intel Xeon), summing to 3.2 min.", "r²SCAN+rVV10 relaxation, 4 runs: from 24 s (12 atoms, 320 k-points, 4 steps) to 3.7 min (24 atoms, 160 k-points, spin-polarised, 4 steps) on 16 vCPUs (Intel Xeon), summing to 5.5 min.", "r²SCAN+rVV10 single point with band energies (24 atoms, 160 k-points, bands at 126 k-points, spin-polarised): 4.9 min on 16 vCPUs (Intel Xeon).", "r²SCAN+rVV10 single point with density of states (24 atoms, 36 k-points, 288-point k-mesh for the density of states, spin-polarised): 2.1 min on 16 vCPUs (Intel Xeon).", "r²SCAN+rVV10+SOC single point with density of states (24 atoms, 36 k-points, 288-point k-mesh for the density of states): 6.9 min on 16 vCPUs (Intel Xeon).", "Together these used 6.2 vCPU-hours."]}}